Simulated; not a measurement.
{"formula": "TaPNCl7", "space_group": "P2_1/c", "property": "band gap", "method": {"name": "HSE06, without phonons or spin–orbit coupling, but for the values that name the coupling", "program": "dft", "known_error": "In our tests on crystals of molecules or rare-gas atoms, HSE06's gap was 2 to 4.6 eV narrower than our G₀W₀'s and 3.8 narrower than one measured band gap, though 0.3 above one edge of absorption."}, "notes": ["The change that spin–orbit coupling makes to the gap is from HSE06 made self-consistent with it.", "Coordinates of k are in the reciprocal axes of the conventional cell."], "values": {"band_gap_eV": 4.42, "gap_type": "direct", "valence_top_at": "Γ", "conduction_bottom_at": "Γ", "least_direct_gap_eV": 4.42, "band_gap_with_spin_orbit_eV": 4.35, "gap_type_with_spin_orbit": "indirect, but nearly direct", "least_direct_gap_with_spin_orbit_eV": 4.37}, "structure": {"cell": {"a": 6.381, "b": 11.02, "c": 14.763, "beta": 103.84}, "sites": [["Ta", "4e", 0.0136, 0.0853, 0.1217], ["P", "4e", 0.374, 0.0727, 0.3231], ["N", "4e", 0.2262, 0.1161, 0.2297], ["Cl", "4e", 0.0705, 0.1071, 0.83], ["Cl", "4e", 0.0771, 0.2568, 0.0386], ["Cl", "4e", 0.2095, 0.0003, 0.4085], ["Cl", "4e", 0.2593, 0.5207, 0.5405], ["Cl", "4e", 0.2849, 0.6742, 0.3439], ["Cl", "4e", 0.4186, 0.0544, 0.6928], ["Cl", "4e", 0.4503, 0.705, 0.1066]], "relaxed_in": "r²SCAN+rVV10", "starting_structure": "a calculated one from the Materials Project"}, "ground_state": {"method": "r²SCAN+rVV10", "program": "dft", "energy_above_hull_meV_per_atom": 43, "band_gap_eV": 3.53, "band_gap_with_spin_orbit_eV": 3.45, "magnetic_order": "none"}, "notes_on_the_results": {"notes": ["The conduction bands are as low at the zone-boundary point k = (0.5, 0.5, −0.5), to within 0.01 eV."]}, "run_times": {"this_property": ["HSE06 single point with band energies, 2 runs (40 atoms): 44 s (4 k-points, bands at 1 k-point) and 73 s (6 k-points, bands at 7 k-points) on 32 vCPUs (Intel Xeon).", "HSE06+SOC single point with band energies (40 atoms, 4 k-points, bands at 1 k-point): 2.7 min on 32 vCPUs (Intel Xeon).", "Together these used 2.5 vCPU-hours."]}}